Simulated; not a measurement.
{"formula": "BaTa2V2O11", "space_group": "R-3m", "property": "refractive index and optical absorption", "method": {"name": "r²SCAN by independent particles, moved to HSE06's gap, without excitons, local fields, phonons or spin–orbit coupling", "program": "dft", "known_error": "In our tests on 54 crystals with direct gaps over 1.2 eV, it missed the refractive index measured below the gap by 3% on average, while Abbe numbers were about a quarter too high, and absorption near the edge was often only half the measured."}, "notes": ["The onsets share the error of HSE06's gap. In our tests on 35 oxides of early transition metals to which it gave over 4 eV, HSE06's gap was always wider than the measured one, mostly an edge of absorption, by 1.0 eV on average.", "The remaining notes are on the crystal's structure and ground state.", "In our tests on thirteen oxides of pentavalent V, the gap in r²SCAN was from 13% narrower than the measured one to 30% wider, and more often wider.", "With spin–orbit coupling a gap in r²SCAN is usually too narrow, so it needn't be nearer the real one than the gap without."], "caution": "Some of these results are doubtful; see the notes after them.", "structure": {"cell": {"a": 5.552, "c": 28.278}, "sites": [["Ba", "3a", 0, 0, 0], ["Ta", "6c", 0, 0, 0.1307], ["V", "6c", 0, 0, 0.3984], ["O", "6c", 0, 0, 0.3404], ["O", "9d", 0.5, 0, 0.5], ["O", "18h", 0.1614, 0.8386, 0.0832]], "relaxed_in": "r²SCAN", "starting_structure": "a calculated one, made by putting other elements into a structure from the Materials Project or the Crystallography Open Database and relaxing it with the learned potential PET-OMat"}, "values": {"refractive_index_at_long_wavelengths": 2.0, "electronic_permittivity": 4.01, "refractive_index_at_589_nm": 2.06, "refractive_index_at_589_nm_by_polarisation": {"across c": 2.06, "along c": 2.07}, "birefringence_at_long_wavelengths": 0.016, "birefringence_at_589_nm": 0.011, "abbe_number": 23, "onset_of_direct_absorption_at_1_per_μm_eV": 4.51, "onset_above_band_gap_eV": 0.4, "onset_of_direct_absorption_at_10_per_μm_eV": 4.83, "direct_absorption_at_589_nm_per_μm": 0, "efficiency_of_an_ideal_solar_cell_0.5_μm_thick_by_direct_absorption_percent": 0.0}, "ground_state": {"method": "r²SCAN", "program": "dft", "energy_above_hull_meV_per_atom": 0, "magnetic_order": "none"}, "notes_on_the_results": {"notes": ["Every transition is moved up by 1.04 eV, which makes the least direct gap 4.11 eV, as in HSE06. That is also its band gap.", "The transition across r²SCAN's least direct gap, at Γ, is weak: its Kane energy 2|p|²/m is 0.07 eV, as a mean over polarisations (0.10 across c and 0.00 along c). That is summed over the 2 transitions within about 0.03 eV of the lowest. The first transition at that point whose mean Kane energy is 1 eV or more lies 0.62 eV higher.", "Direct absorption that is under 1 per μm, but can still matter in a thick piece, begins at the least direct gap of 4.11 eV.", "Some polarisation reaches 1 per μm at 4.33 eV, and at 4.68 eV all of them do, a spread of 0.34 eV. By axis, it is first reached at 4.68 eV across c and 4.33 eV along c.", "Up to 11 eV, the mean ε₂, smoothed, has peaks of 7.3 at 6.3 eV, 4.0 at 8.2 eV, 4.7 at 9.2 eV and 2.6 at 10.7 eV.", "Spin–orbit coupling, which is left out, narrows the least direct gap by 0.10 eV, and may move the onsets by as much."]}, "run_times": {"this_property": ["HSE06 single point with band energies (16 atoms, 25 k-points, bands at 3 k-points): 19 s on 16 vCPUs (AMD EPYC).", "r²SCAN single point with independent-particle optics, 2 runs (16 atoms, 64 k-points): 13 s (1 k-point for the optics, 52 empty bands) and 3.0 min (78 empty bands) on 4 vCPUs (AMD EPYC).", "Together these used 18 vCPU-minutes."]}}